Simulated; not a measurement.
{"guest": "N", "face": "Cu(111)", "about": "N on the face and between the atoms under it. That bears on whether it gathers at the face of a growing film of Cu, or is buried in it.", "coverage": "3 N atoms in the cell, or 5.9 on each nm². One goes under the face while the others stay on their sites.", "method": "Plane-wave PAW DFT in VASP 6.6.1, with its usual datasets at 450 eV. rev-vdW-DF2 made the structures, from the proposals of the learned potential PET-MAD. RPBE, BEEF-vdW and r²SCAN+rVV10 are single points on those, with all lengths scaled to each one's own lattice. The face is an ideal one, in a small cell with no other defect, and energies are electronic unless they say otherwise. The slab is Cu54, 10.4 Å thick with its lowest 18 atoms held, in a cell of 0.51 nm² by 23.9 Å. Its k-mesh is 3×3 for structures and 7×7 for energies, which are extrapolated from a Gaussian smearing of 0.2 eV, and have a dipole correction. The slab's runs have no spin, and each state was tested for a magnet from one start in rev-vdW-DF2. Against rev-vdW-DF2's, lengths are +2.0% in RPBE, +1.6% in BEEF-vdW, -1.0% in r²SCAN+rVV10. A depth is measured from the surface that a ball of radius 4 Å traces as it rolls over the film's nuclei. An atom is on the face where that is negative, shallow down to 2.15 Å, and deep from there to 4.3 Å.", "search": "PET-MAD relaxed 64 layers on the lone atom's sites, and DFT 2 of them. The layer is the lowest whose atoms all stay apart and on the face. The atom that goes under is PET-MAD's most weakly bound, among those whose removal moves no other by over 0.9 Å, if there are any. PET-MAD relaxed 186 starts of that atom, on the face and under it, and found 21 minima that leave the other atoms on their sites. DFT relaxed the lowest few of each zone, and also started in up to three shallow holes where PET-MAD has no minimum. A zone's state is the lowest that ended there. Any structure in which whole planes of the film had slid was set aside, even if lower, since these values are for the unfaulted film. PET-MAD then tried 0 bands between near minima, and 0 pushes of the atom. A top is the highest saddle that DFT converged on the lowest route that was found between two states, and was followed down on both sides. A route may begin at any site on the face whose depth is less than −0.8 Å, since moves along the face are taken to be easier. A lower state or route may exist, and a hop this near the face needn't have the bulk's barrier. Last, as a test, each buried state with a film atom over 0.6 Å off its clean site was shaken at random, by about 0.08 Å an atom, and relaxed again. One such shake can miss an unstable state.", "known_errors": ["Our check against measurements, mostly quoted ones, had only lone atoms in pure metals, with no halogen and only two on a lattice site. It added the interstitials' zero-point energies. For the deepest H's energy against the enthalpy of solution in the bulk, in 14 cases (H), rev-vdW-DF2 was off by a mean 0.11 eV (24% of their mean size), and by 21% in the changes between them, which met our mark. The first figure is 42% in RPBE, 52% in BEEF-vdW and 23% in r²SCAN+rVV10. For the face's state against the deepest, beside the enthalpy of segregation, in 15 cases (C, S, Si and H), rev-vdW-DF2 was off by a mean 0.29 eV (23% of their mean size), and by 56% in the changes between them, which missed our mark. The first figure is 25% in RPBE, 25% in BEEF-vdW and 30% in r²SCAN+rVV10. Those on a lattice site were off by 0.70 eV (50%) and 0.75 eV (79%), against measurements that we had marked beforehand as weak.", "For the barriers against measured ones, most of which are of diffusion in the bulk and were set beside the inner hop's, in 15 cases (C, H, N and O), rev-vdW-DF2 was off by a mean 0.24 eV (18% of their mean size), and by 34% in the changes between them, which missed our mark. The first figure is 17% in RPBE, 19% in BEEF-vdW and 19% in r²SCAN+rVV10.", "In random samples, the differences between a case's states and tops moved by a mean 0.01 eV (1% of their mean size) and at most 0.10 eV, in 174 cases, with two more k-points each way in rev-vdW-DF2. Lone atoms' formation energies then moved by a mean 0.01 eV (1% of their mean size) and at most 0.14 eV, in 171 cases. The Bader charges' grid wasn't tested.", "Our DFT code, a second code with its own datasets, differed on the energies between states and tops by a mean 0.02 eV (1% of their mean size) and at most 0.14 eV, in 122 cases, and in r²SCAN+rVV10 by a mean 0.02 eV (1% of their mean size) and at most 0.15 eV, in 122 cases. It didn't repeat the formation energies.", "On lattice sites, a larger slab moved those differences in rev-vdW-DF2 by a mean 0.11 eV (13% of their mean size) and at most 0.53 eV, in 18 cases, and the formation energies by a mean 0.09 eV (5% of their mean size) and at most 0.59 eV, in 20 cases.", "Between the atoms, a larger slab moved those differences in rev-vdW-DF2 by a mean 0.08 eV (4% of their mean size) and at most 0.37 eV, in 9 cases, and the formation energies by a mean 0.05 eV (4% of their mean size) and at most 0.20 eV, in 9 cases.", "With three times the starts, on the same potential, 1 of 119 states and 1 of 15 tops were new or over 0.05 eV lower."], "barriers": {"from the face to the shallow state": "None is given, as the shallow state fell when shaken.", "from the shallow state to the deep state": "None is given, as the shallow state fell when shaken."}, "doubts": ["Some of these results are doubtful; see the notes after them."], "notes_on_the_results": {"doubts": ["The state on the face isn't the lowest that was found. A structure with two guests bonded lies 2.50 eV lower, in rev-vdW-DF2 on the structures' mesh, and such structures weren't sought for themselves.", "The shallow state isn't the lowest that was found. A structure with one of the film's atoms moved by over 1.5 Å lies 0.57 eV lower, in rev-vdW-DF2 on the structures' mesh, and such structures weren't sought for themselves.", "The deep state has a whole plane of the film shifted sideways by 0.4 Å, so its energy may depend on the slab's size."]}, "run_times": ["rev-vdW-DF2 single points on a crystal at several volumes in VASP (1 atoms): 406 s on 16 vCPUs (AMD EPYC).", "RPBE single points on a crystal at several volumes in VASP (1 atoms): 24 s on 16 vCPUs (AMD EPYC).", "BEEF-vdW single points on a crystal at several volumes in VASP (1 atoms): 333 s on 16 vCPUs (AMD EPYC).", "r²SCAN+rVV10 single points on a crystal at several volumes in VASP (1 atoms): 81 s on 16 vCPUs (AMD EPYC).", "a search with the learned potential PET-MAD, 8 runs (54 to 57 atoms): 16 to 533 s each on 16 vCPUs (AMD EPYC, Intel Xeon).", "rev-vdW-DF2 relaxation of a slab in VASP, with the learned potential PET-MAD choosing the steps, 24 runs (54 to 57 atoms): 321 to 3,333 s each on 16 vCPUs (AMD EPYC, Intel Xeon).", "rev-vdW-DF2 single point on a slab in VASP, with Bader's charges by critic2, 8 runs (54 to 57 atoms): 702 to 1,705 s each on 16 vCPUs (AMD EPYC, Intel Xeon).", "RPBE, BEEF-vdW and r²SCAN+rVV10 single points on a slab in VASP, 7 runs (54 to 57 atoms): 4,121 to 10,629 s each on 16 vCPUs (AMD EPYC).", "rev-vdW-DF2 test for spin in VASP (54 atoms): 940 s on 16 vCPUs (AMD EPYC).", "rev-vdW-DF2 test for spin, force constants of a guest, and single point without it in VASP, 6 runs (57 atoms): 1,951 to 3,355 s each on 16 vCPUs (AMD EPYC).", "rev-vdW-DF2 band between two minima in VASP, with the learned potential PET-MAD choosing the steps, 3 runs (57 atoms): 7,833 to 25,958 s each on 32 vCPUs (AMD EPYC).", "rev-vdW-DF2 relaxation of a molecule, and its single points in four functionals, in VASP, 2 runs (2 to 4 atoms): 132 to 197 s each on 16 vCPUs (AMD EPYC, Intel Xeon)."]}